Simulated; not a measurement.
{"formula": "TlGeI2Br", "space_group": "I4cm", "property": "electric field gradients and quadrupole couplings", "method": {"name": "r²SCAN+rVV10", "program": "dft", "known_error": "In our tests on 74 crystals, 83 quadrupole couplings of various elements lay typically 10% from the measured ones, and within 25% four times in five, though small ones can be far off."}, "notes": ["The gradients are for atoms at rest. Vzz is the tensor's principal value of largest size. A coupling is the size of eQVzz/h, for the isotope's tabulated quadrupole moment Q (Stone, IAEA, INDC(NDS)-0833, 2021).", "Spin–orbit coupling is left out, which can move the gradients at and beside Tl and I. In our tests it moved some heavy elements' by next to nothing, and Bi's in Bi₂Se₃ by over half.", "We haven't compared a gradient at Tl with measurement, so the known error doesn't cover it.", "The remaining notes are on the crystal's structure and ground state.", "Without spin–orbit coupling, the gap in r²SCAN+rVV10 of a halide of Tl or Pb is typically about 10% too narrow.", "With spin–orbit coupling a gap in r²SCAN+rVV10 is usually too narrow, so it needn't be nearer the real one than the gap without."], "values": {"sites": {"Tl": {"Vzz_1e21_V_per_m2": -11.1, "asymmetry": 0.03}, "Ge": {"Vzz_1e21_V_per_m2": -3.25, "asymmetry": 0.0, "isotope": "73Ge", "quadrupole_coupling_size_MHz": 15.4, "highest_NQR_line_MHz": 2.57}, "I": {"Vzz_1e21_V_per_m2": 35.7, "asymmetry": 0.16, "isotope": "127I", "quadrupole_coupling_size_MHz": 593, "highest_NQR_line_MHz": 177}, "Br": {"Vzz_1e21_V_per_m2": 32.0, "asymmetry": 0.0, "Vzz_axis": "along c (towards a neighbouring Ge)", "isotope": "79Br", "quadrupole_coupling_size_MHz": 238, "highest_NQR_line_MHz": 119}}}, "structure": {"cell": {"a": 8.098, "c": 11.17}, "sites": [["Tl", "4b", 0.5, 0, 0], ["Ge", "4a", 0, 0, 0.2277], ["I", "8c", 0.1921, 0.6921, 0.2498], ["Br", "4a", 0, 0, 0.0046]], "relaxed_in": "r²SCAN+rVV10", "starting_structure": "a calculated one from the Alexandria database"}, "ground_state": {"method": "r²SCAN+rVV10", "program": "dft", "energy_above_hull_meV_per_atom": 55, "magnetic_order": "none"}, "notes_on_the_results": {"notes": ["By Löwdin's projections, Br's p orbital along the axis of Vzz holds 1.54 electrons, and the two across it 1.90 each on average. These counts move charge from anions to cations, so they compare only between sites with like neighbours, and to about 0.03 electron. In our tests such counts followed large changes of a gradient, but not always those of about 10%."]}, "run_times": {"this_property": ["r²SCAN+rVV10 single point with electric field gradients (10 atoms, 5×5×5 k-mesh): 41 s on 4 vCPUs (Intel Xeon).", "r²SCAN+rVV10 single point (10 atoms, 5×5×5 k-mesh): 50 s on 4 vCPUs (Intel Xeon).", "Together these used 6.1 vCPU-minutes."]}}